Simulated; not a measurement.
{"formula": "TiNbSi", "space_group": "P-62m", "property": "optical response and colour of a metal", "method": {"name": "r²SCAN", "program": "dft", "known_error": "In our tests on 21 metals, its reflectance near 633 nm missed the measured one by 4 percentage points in the median, but by 19 to 28 in copper, TiN and AuAl₂, and in an earlier test by 38 in VN."}, "notes": ["The spectrum is that of independent particles, without local fields or spin–orbit coupling. The free electrons' damping isn't calculated, but taken as 0.1 eV. The transitions between bands are smeared by 0.1 eV, and their lifetimes, which would smooth peaks and dips, are left out.", "A reflectance is a flat surface's at normal incidence, and the colour is that of its mirror reflection in daylight. They and ε are means over polarisations. The film is free-standing and has that mean ε, and the sunlight is AM1.5G. The sphere is far smaller than the wavelength, and a value for a range is a mean over photon energy. The dip is the lowest clear local minimum from 390 to 750 nm, and its place is only rough.", "The lowest plasmon is taken as the first energy at which ε₁ rises through zero with an ε₂ under 2, or under 5 if that zero is sharp. The strongest peak of energy loss can lie far higher. Over 8 eV ε₁ often grazes zero, so the plasmon can be many eV wide, and another zero could have counted. Its energy hasn't been tested against measurement."], "structure": {"cell": {"a": 6.799, "c": 3.561}, "sites": [["Ti", "3f", 0.253, 0, 0], ["Nb", "3g", 0.5861, 0, 0.5], ["Si", "1b", 0, 0, 0.5], ["Si", "2c", "1/3", "2/3", 0]], "relaxed_in": "r²SCAN", "starting_structure": "a calculated one from the Open Quantum Materials Database"}, "values": {"unscreened_plasma_energy_of_free_electrons_eV": 2.16, "least_unscreened_plasma_energy_over_polarisations_eV": 1.94, "polarisation_of_plasmon_and_onset": "across c", "lowest_plasmon_eV": 19.1, "interband_onset_eV": null, "reflectance_percent": {"450 nm": 42, "550 nm": 61, "633 nm": 63, "650 nm": 63}, "permittivity_at_633_nm": {"ε1": -4.4, "ε2": 32}, "dip_in_reflectance": {"wavelength_nm": 440, "reflectance_percent": 41}, "interband_ε2": {"0.5 eV": 62, "0.75 eV": 37, "1 eV": 34, "1.25 eV": 30, "1.5 eV": 36, "2 eV": 30, "3 eV": 15, "5 eV": 10}, "plasmonic_quality_−ε1/ε2_at_633_nm": 0.14, "colour_CIELAB": {"L*": 82, "a*": -2, "b*": 17, "C*": 17}, "sunlight_absorbed_by_an_opaque_piece_percent": 43, "daylight_through_a_10_nm_film_percent": 21, "width_of_hyperbolic_range_eV": 0.0, "absorption_of_a_small_sphere_in_water_um2_per_um3": {"400 to 700 nm": 14, "700 to 1350 nm": 3.3}, "mean_interband_ε2_from_800_to_2500_nm": 36}, "ground_state": {"method": "r²SCAN", "program": "dft", "energy_above_hull_meV_per_atom": 0, "magnetic_order": "none"}, "notes_on_the_results": {"notes": ["The free electrons' plasma energy is 2.16 eV (2.3 across c and 1.9 along c). The plasmon is given for light polarised across c, where the crystal conducts best. That polarisation's ε₁ first rises through zero at 0.24 eV, but with an ε₂ of 101 that is too damped to count as a plasmon. The lowest zero that is sharp, or has little loss, is the plasmon at 19.10 eV. By axis, the lowest plasmons are: none under 8 eV (a zero at 0.24 eV is too damped) across c and 7.38 eV (a zero at 0.13 eV is too damped) along c.", "Up to 8 eV, the mean ε₂ of the transitions between bands has local peaks of 41 at 1.7 eV, 20 at 3.3 eV and 9.3 at 6.4 eV. For light polarised across c, the ε₂ of the transitions between bands is already over 1 at 0.3 eV, the lowest energy that is looked at, so no onset is given. A clear window, in which it stays under 1 just above the plasmon, is looked for only where the plasmon lies under 5 eV.", "At 633 nm, by axis, ε is −7.5 + 33i across c and 1.9 + 29i along c. Depending on the polarisation, it reflects 66% across c and 58% along c, a contrast of 7 points by the unrounded values.", "Between 0.5 and 5 eV, a small sphere of it in water absorbs with its most prominent peak at 2.56 eV, where its cross-section for each volume is 22 μm² per μm³ and ε is −1.3 + 11i for the polarisation that absorbs most. By 5 eV that cross-section has risen further, to 52. The sphere's plasmon needs ε₁ near −3.5 and a small ε₂.", "From 5.74 eV to 6.11 eV, ε₁ is negative for one polarisation and positive for another, and that is the widest of several such stretches. But to count as hyperbolic it has to be larger in size than ε₂ in both, and no such range is 0.05 eV wide. Within that stretch it comes nearest at 5.96 eV, where ε is 1.5 + 7.1i across c and −1.3 + 5.9i along c."]}, "run_times": {"this_property": ["r²SCAN single point with independent-particle optics (9 atoms, 588 k-points, 119 bands, k·p interpolation between the k-points): 63 s on 4 vCPUs (AMD EPYC)."]}}